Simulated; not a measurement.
{"formula": "C32H16Cl2N8Sn", "space_group": "P-1", "property": "refractive index and optical absorption", "method": {"name": "r²SCAN+rVV10 by independent particles, moved to HSE06's gap, without excitons, local fields, phonons or spin–orbit coupling", "program": "dft", "known_error": "In our tests on three crystals of molecules or rare-gas atoms the refractive index was 6 to 9% too high, partly because their relaxed cells are denser than the measured ones."}, "notes": ["Local fields, which are strong in a molecule or a molecular ion, would lower the index most along its bonds, and can halve the birefringence.", "The onsets rest on HSE06's gap, which is too narrow in such crystals, and leave out excitons, which lower a real edge and so take back much of that error, or reverse it. In our two tests, that gap lay 0.3 and 0.4 eV above the measured edge of absorption."], "caution": "Some of these results are doubtful; see the notes after them.", "values": {"refractive_index_at_long_wavelengths": 2.44, "electronic_permittivity": 6.28, "refractive_index_at_589_nm": 0.67, "refractive_index_at_589_nm_by_polarisation": {"at 55° from c": 0.0, "at 33° from b": 0.38, "at 32° from a": 1.62}, "birefringence_at_long_wavelengths": 1.277, "birefringence_at_589_nm": 1.621, "abbe_number": null, "onset_of_direct_absorption_at_1_per_μm_eV": 1.34, "onset_above_band_gap_eV": 0.04, "onset_of_direct_absorption_at_10_per_μm_eV": 1.4, "direct_absorption_at_589_nm_per_μm": 0, "efficiency_of_an_ideal_solar_cell_0.5_μm_thick_by_direct_absorption_percent": 21.7}, "structure": {"cell": {"a": 7.098, "b": 8.571, "c": 11.047, "alpha": 74.28, "beta": 79.37, "gamma": 84.19}, "sites": [["Sn", "1a", 0, 0, 0], ["C", "2i", 0.0001, 0.2161, 0.1772], ["C", "2i", 0.0312, 0.6739, 0.6232], ["C", "2i", 0.064, 0.7806, 0.6909], ["C", "2i", 0.1082, 0.7078, 0.4943], ["C", "2i", 0.1751, 0.9168, 0.6313], ["C", "2i", 0.1792, 0.003, 0.7273], ["C", "2i", 0.1844, 0.3156, 0.9726], ["C", "2i", 0.2183, 0.8428, 0.435], ["C", "2i", 0.2539, 0.9484, 0.5029], ["C", "2i", 0.2597, 0.2269, 0.7923], ["C", "2i", 0.3085, 0.4321, 0.8802], ["C", "2i", 0.3558, 0.376, 0.769], ["C", "2i", 0.3799, 0.5744, 0.886], ["C", "2i", 0.4535, 0.3976, 0.3316], ["C", "2i", 0.4763, 0.4594, 0.6631], ["C", "2i", 0.4992, 0.6589, 0.7786], ["N", "2i", 0.0752, 0.917, 0.8383], ["N", "2i", 0.1123, 0.3219, 0.091], ["N", "2i", 0.161, 0.198, 0.9143], ["N", "2i", 0.2653, 0.1402, 0.7083], ["H", "2i", 0.0527, 0.4309, 0.3291], ["H", "2i", 0.0838, 0.6287, 0.4375], ["H", "2i", 0.276, 0.8644, 0.3342], ["H", "2i", 0.3398, 0.0524, 0.4574], ["H", "2i", 0.3433, 0.6189, 0.9708], ["H", "2i", 0.3611, 0.3287, 0.4143], ["H", "2i", 0.4434, 0.2295, 0.2191], ["H", "2i", 0.4855, 0.5881, 0.4199], ["Cl", "2i", 0.2799, 0.8515, 0.0897]], "relaxed_in": "r²SCAN+rVV10", "starting_structure": "a measured one from the Crystallography Open Database"}, "ground_state": {"method": "r²SCAN+rVV10", "program": "dft", "energy_above_hull_meV_per_atom": 215, "magnetic_order": "none"}, "notes_on_the_results": {"notes": ["Every transition is moved up by 0.24 eV, which makes the least direct gap 1.34 eV, as in HSE06. The band gap in HSE06 is 1.30 eV, and without phonons nothing is absorbed between the two.", "The transition across r²SCAN+rVV10's least direct gap, at Γ, is weak: its Kane energy 2|p|²/m is 0.75 eV, as a mean over polarisations. The first transition at that point whose mean Kane energy is 1 eV or more lies 1.82 eV higher. But absorption is strong just above that gap, so the transition across the least direct gap doesn't describe the edge.", "Some polarisation reaches 1 per μm at 1.34 eV, but from 1.92 to 2.56 eV none does, and only at 2.69 eV do they all. The first polarisation lies at 28° from c and the last at 29° from a, 85° apart. In between, the strongest absorption falls back to 0.00 per μm, at 2.00 eV.", "Up to 8 eV, the mean ε₂, smoothed by 0.1 eV, has peaks of 16 at 1.6 eV, 5.2 at 3.3 eV, 5.0 at 5.0 eV and 1.5 at 6.8 eV.", "Light of 589 nm lies above the direct gap, so the index there is the real part of a complex one, which we haven't tested and which can change fast with the wavelength. The mean index rises by 1.4770 from 656 to 486 nm, for an Abbe number of -0.2, which doesn't count, since the crystal absorbs at or near those wavelengths.", "The mean indices, the absorption, its onsets and the efficiency are from n and k averaged over the three principal polarisations, whose permittivities are the eigenvalues of the complex tensor. The electronic permittivity is the mean of those eigenvalues in the static limit, and so needn't be the mean index squared. At 589 nm the three polarisations have indices of 0.00, 0.38 and 1.62, and coefficients 4πk/λ of 6.5, under 0.01 and under 0.01 per μm. The onsets that are given for single polarisations are for linear ones, which needn't be these. Where the polarisations differ much, a real film or powder can be far from their mean, depending on its grains' size and orientation. For the first polarisation, ε₁ is negative, with next to no ε₂, so no transition absorbs that light and it is reflected. The index, which is the real part of a complex one, is then nearly zero. The coefficient only says how fast the light dies away inside the crystal, and counts as zero in the mean. Strong transitions at lower photon energies push at least one polarisation's ε₁ near or below zero there. Local fields and those transitions' lifetimes would move and weaken that resonance, so the values at this wavelength are only rough.", "Sunlight (AM1.5G) offers 35.8 mA/cm² above the band gap of 1.30 eV, of which a film 500 nm thick on a mirror, with no reflection at its front, absorbs 23.7. With only the radiative loss of a perfect absorber with that gap, a film's efficiency would be 21.7%.", "At photon energies where a polarisation has a negative ε₁ and an ε₂ under 0.05, it reflects light and hardly absorbs it, so its k counts as zero in the absorption, the onsets and the efficiency. That holds for a uniform film, and for these smeared lines, which have no far tails. Lines with tails could absorb much of that light, and so could a film of very fine grains, unless all three ε₁ are negative. Counting that k would raise the efficiency from 21.7 to 25.9%.", "The remaining notes are on the crystal's structure and ground state.", "Its volume ends 5% smaller than in the measured structure from which it began. The calculation leaves out thermal and zero-point expansion.", "In our tests on crystals of molecules, so narrow a gap in r²SCAN+rVV10 was typically 25 to 40% narrower than HSE06's, which may itself be too narrow."]}, "run_times": {"this_property": ["HSE06 single point with band energies (59 atoms, 18 k-points, bands at 7 k-points): 61 s on 32 vCPUs (Intel Xeon).", "r²SCAN+rVV10 single point with independent-particle optics (59 atoms, 32 k-points, 255 bands, k·p interpolation between the k-points): 66 s on 16 vCPUs (Intel Xeon).", "r²SCAN+rVV10 single point with independent-particle optics (59 atoms, 32 k-points, 1 k-point for the optics, 72 empty bands): 42 s on 16 vCPUs (Intel Xeon).", "Together these used 61 vCPU-minutes."]}}